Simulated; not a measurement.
{"material": "PtTeS on HfSe₂", "family": "stacked monolayers of transition-metal dichalcogenides", "design": {"first": "HfSe2", "second": "PtTeS"}, "what": "The band offsets of one monolayer on another. The barrier for an electron is the second sheet's conduction edge less the first's, and for a hole the first's valence edge less the second's. Where a sheet's two faces are of different elements, the one named last faces the other sheet. A polar sheet's free structure may be given either way up. No sheet's stability was tested. Structures are Cartesian, in Å.", "method": "Each free sheet is relaxed in r²SCAN+rVV10 within its structure type, after a rough relaxation in PBEsol. Its band edges against the vacuum are HSE06's, with r²SCAN's shift by spin–orbit coupling. A slightly strained common cell, relaxed in r²SCAN+rVV10, adds the dipole that joining makes. It stands for a twisted or incommensurate stack, on which the spacing and binding depend. The sheets' mixing of states and screening of each other are left out, as are excitons, and an alloy is one ordered cell. All is in VASP, without spin polarisation.", "check_against_measurements": {"summary": "Five measured barriers for electrons, all between dichalcogenides of Mo, W or Pt, were missed by 0.07 eV on average, and the difference between two that share a sheet by 0.13 eV, against 0.29 for predicting no change. Three are differences of excitons' energies that neglect their binding, so are probably too small (Baranowski 2017, Catanzaro 2023, Zhao 2024), one is converted from a valence offset (Li 2021, with Goryca 2019's gaps), and the only one from tunnelling spectra was missed by 0.26 eV (Zhang 2025). No polar sheet, no sheet of Zr, Hf or Pd, and no gap or binding energy was checked.", "properties": {"barrier for electrons": {"bar": "missed, with only five measured junctions and four independent changes, where it asks for six of each (their error in a change was 0.13 eV, against 0.29 for predicting none)", "least_change_taken_as_resolved": "0.3 eV"}}, "failed": {"barrier for holes": "an error in a change of 1.12 eV, against a bar of 0.35 and 1.07 for predicting no change, mostly through three doubtful measurements among nine"}}, "first": {"name": "HfSe2", "formula": "HfSe2", "structure_type": "octahedra, like CdI₂", "edges_against_the_facing_vacuum_eV": {"r2SCAN": {"valence": -5.887, "conduction": -4.928}, "HSE06": {"valence": -6.115, "conduction": -4.794}, "HSE06_with_spin_orbit_shift": {"valence": -5.924, "conduction": -4.792}}, "edges_in_this_cell's_zone": ["Γ", "M"], "gap_eV": 1.132, "least_direct_gap_eV": 2.052, "vacuum_rise_from_far_to_facing_side_eV": -0.0, "before_relaxing": {"symbols": ["Se", "Hf", "Se"], "cell": [[3.861, 0.0, 0.0], [-1.9305, 3.343724, 0.0], [0.0, 0.0, 17.046895]], "positions": [[-0.0, 2.229149, 7.0], [0.0, 0.0, 8.523448], [1.9305, 1.114575, 10.046895]]}, "relaxed": {"symbols": ["Se", "Hf", "Se"], "cell": [[3.752469, 0.0, 0.0], [-1.876235, 3.249734, 0.0], [0.0, 0.0, 17.114778]], "positions": [[-0.0, 2.166489, 7.0], [-0.0, 0.0, 8.557389], [1.876235, 1.083245, 10.114778]]}}, "second": {"name": "PtTeS", "formula": "PtTeS", "structure_type": "octahedra, like CdI₂", "edges_against_the_facing_vacuum_eV": {"r2SCAN": {"valence": -6.576, "conduction": -5.498}, "HSE06": {"valence": -6.78, "conduction": -5.339}, "HSE06_with_spin_orbit_shift": {"valence": -6.597, "conduction": -5.367}}, "edges_in_this_cell's_zone": ["Γ", "K"], "gap_eV": 1.23, "least_direct_gap_eV": 1.786, "vacuum_rise_from_far_to_facing_side_eV": 1.621, "before_relaxing": {"symbols": ["S", "Pt", "Te"], "cell": [[3.4463, 0.0, 0.0], [-1.72315, 2.984583, 0.0], [0.0, 0.0, 17.243592]], "positions": [[-0.0, 1.989722, 7.0], [0.0, 0.0, 8.359818], [1.72315, 0.994861, 10.243592]]}, "relaxed": {"symbols": ["S", "Pt", "Te"], "cell": [[3.755893, 0.0, 0.0], [-1.877947, 3.252699, 0.0], [0.0, 0.0, 16.6527]], "positions": [[-0.0, 2.168466, 7.0], [-0.0, 0.0, 8.208981], [1.877947, 1.084233, 9.6527]]}}, "alignment": "type II, with electrons in PtTeS and holes in HfSe₂, 0.69 eV apart", "barriers_from_first_into_second_eV": {"electron": -0.443, "hole": 0.541}, "stack": {"principal_strains": [[0.0005, 0.0005], [-0.0005, -0.0005]], "spacing_A": 3.296, "rigid_binding_meV_per_A2": 14.68, "rise_of_second_sheet_by_the_dipole_eV": 0.132, "before_relaxing": {"symbols": ["Se", "Hf", "Se", "Se", "Hf", "Se", "Se", "Hf", "Se", "Se", "Hf", "Se", "Se", "Hf", "Se", "Se", "Hf", "Se", "Se", "Hf", "Se", "S", "Pt", "Te", "S", "Pt", "Te", "S", "Pt", "Te", "S", "Pt", "Te", "S", "Pt", "Te", "S", "Pt", "Te", "S", "Pt", "Te"], "cell": [[9.932631, 0.0, 0.0], [4.966315, 8.601911, 0.0], [0.0, 0.0, 23.106478]], "positions": [[9.93263, 5.734607, 7.0], [8.513683, 7.373066, 8.557389], [7.804209, 5.324992, 10.114778], [3.547367, 4.505763, 7.0], [12.061051, 6.144222, 8.557389], [11.351578, 4.096147, 10.114778], [7.094736, 3.276918, 7.0], [5.675789, 4.915378, 8.557389], [4.966315, 2.867303, 10.114778], [10.642104, 2.048074, 7.0], [9.223157, 3.686533, 8.557389], [8.513683, 1.638459, 10.114778], [4.256841, 0.81923, 7.0], [2.837894, 2.457689, 8.557389], [2.128421, 0.409614, 10.114778], [12.770524, 8.192296, 7.0], [6.385263, 1.228844, 8.557389], [10.642104, 7.78268, 10.114778], [6.385262, 6.963452, 7.0], [0.0, 0.0, 8.557389], [4.256841, 6.553836, 10.114778], [10.24263, 5.904607, 13.453778], [11.661578, 7.543066, 14.662759], [9.533156, 7.952682, 16.106478], [9.533157, 2.218074, 13.453778], [10.952104, 3.856533, 14.662759], [8.823683, 4.266148, 16.106478], [6.695262, 4.675763, 13.453778], [8.11421, 6.314222, 14.662759], [5.985788, 6.723837, 16.106478], [5.985789, 0.98923, 13.453778], [7.404736, 2.627689, 14.662759], [5.276315, 3.037304, 16.106478], [3.147894, 3.446919, 13.453778], [4.566841, 5.085378, 14.662759], [12.371051, 5.494993, 16.106478], [7.404736, 8.362296, 13.453778], [3.857368, 1.398844, 14.662759], [1.728947, 1.80846, 16.106478], [13.789998, 7.133452, 13.453778], [0.31, 0.17, 14.662759], [8.114209, 0.579615, 16.106478]]}, "relaxed": {"symbols": ["Se", "Hf", "Se", "Se", "Hf", "Se", "Se", "Hf", "Se", "Se", "Hf", "Se", "Se", "Hf", "Se", "Se", "Hf", "Se", "Se", "Hf", "Se", "S", "Pt", "Te", "S", "Pt", "Te", "S", "Pt", "Te", "S", "Pt", "Te", "S", "Pt", "Te", "S", "Pt", "Te", "S", "Pt", "Te"], "cell": [[9.932631, 0.0, 0.0], [4.966315, 8.601911, 0.0], [0.0, 0.0, 23.066228]], "positions": [[9.933174, 5.734685, 7.0], [8.51382, 7.373136, 8.560999], [7.807517, 5.326943, 10.115127], [3.546818, 4.504643, 7.00058], [12.060988, 6.143729, 8.561083], [11.350086, 4.096109, 10.119455], [7.094483, 3.277293, 7.000878], [5.676334, 4.915544, 8.560508], [4.967191, 2.867563, 10.119826], [10.641296, 2.049085, 7.000473], [9.22331, 3.686753, 8.56077], [8.510653, 1.636883, 10.113814], [4.257634, 0.819351, 7.000926], [2.837316, 2.458267, 8.560287], [2.126814, 0.413349, 10.1074], [12.769998, 8.191945, 7.000683], [6.385127, 1.228344, 8.559448], [10.642244, 7.781847, 10.118575], [6.386003, 6.963267, 7.000661], [-9.2e-05, -0.00012, 8.562238], [4.258814, 6.550258, 10.107302], [10.242319, 5.902864, 13.406229], [11.66042, 7.544099, 14.618727], [9.531823, 7.952729, 16.065135], [9.538046, 2.221883, 13.411311], [10.952563, 3.856778, 14.619209], [8.824182, 4.264831, 16.066228], [6.691939, 4.674518, 13.410578], [8.115077, 6.313381, 14.61905], [5.986107, 6.723699, 16.064444], [5.986454, 0.989351, 13.406827], [7.40372, 2.627398, 14.617672], [5.276759, 3.037275, 16.063497], [3.146994, 3.447004, 13.407558], [4.566417, 5.083747, 14.618646], [12.370881, 5.496014, 16.066184], [7.406888, 8.357349, 13.416605], [3.858033, 1.399673, 14.618226], [1.729565, 1.809207, 16.065046], [13.786718, 7.137711, 13.416904], [0.310517, 0.170676, 14.619399], [8.113954, 0.579154, 16.064209]]}}, "run_times": ["r²SCAN+rVV10 relaxation of a free sheet in VASP, on 9×9 k-points (3 atoms): 416 s on 16 vCPUs (AMD EPYC).", "r²SCAN and HSE06 bands of a free sheet in VASP, on 12×12 k-points, 2 runs (3 atoms): 106 to 122 s each on 16 vCPUs (AMD EPYC, Intel Xeon).", "r²SCAN bands of a free sheet with spin–orbit coupling in VASP, on 24×24 k-points, 2 runs (3 atoms): 206 to 241 s each on 16 vCPUs (AMD EPYC, Intel Xeon).", "r²SCAN+rVV10 relaxation of a free sheet in VASP, on 8×8 k-points (3 atoms): 341 s on 16 vCPUs (Intel Xeon).", "r²SCAN+rVV10 search for the stack's spacing in VASP, on 3×3 k-points (42 atoms): 1,695 s on 16 vCPUs (AMD EPYC).", "r²SCAN+rVV10 relaxation of the stack in VASP, on 3×3 k-points (42 atoms): 1,690 s on 16 vCPUs (AMD EPYC).", "r²SCAN+rVV10 energy and dipole of the stack in VASP, on 3×3 k-points (42 atoms): 847 s on 16 vCPUs (Intel Xeon).", "r²SCAN+rVV10 energy and dipole of the stack's lower sheet in VASP, on 3×3 k-points (21 atoms): 439 s on 16 vCPUs (AMD EPYC).", "r²SCAN+rVV10 energy and dipole of the stack's upper sheet in VASP, on 3×3 k-points (21 atoms): 390 s on 16 vCPUs (AMD EPYC)."]}